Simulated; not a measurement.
{"formula": "MgGa5Al", "space_group": "P4/mmm", "property": "Bader charges", "method": {"name": "r²SCAN, with Bader's analysis of the density", "program": "our DFT code", "known_error": "In our tests on over 100 crystals, our DFT code's and VASP's mean charges of an element differed by 0.01 e in the median, and by about 0.3 e at most, in perchlorates, where our DFT code's match a calculation with all the electrons."}, "notes": ["Sites are numbered by element in the order of the structure's list, and are given only where an element's atoms differ by 0.05 e or more.", "A Bader charge is not an oxidation state: in a salt it's usually smaller, and in an alloy it also counts how the atoms share the space.", "Our own script averages the atoms' charges, and gives any maximum of the density on a bond between two like atoms of a non-metal or metalloid to those atoms.", "Electrons between the atoms, as in an electride, count as an atom's unless the density has a maximum there."], "structure": {"cell": {"a": 4.038, "c": 7.875}, "sites": [["Mg", "1a", 0, 0, 0], ["Ga", "1c", 0.5, 0.5, 0], ["Ga", "4i", 0, 0.5, 0.2726], ["Al", "1b", 0, 0, 0.5]], "relaxed_in": "r²SCAN", "starting_structure": "a calculated one from the Alexandria database"}, "values": {"mean_charges_e": {"Mg": 1.58, "Ga": -0.53, "Al": 1.08}, "charges_of_unlike_sites_e": {"Ga1": -0.64, "Ga2": -0.5}, "mean_basin_volumes_Å3": {"Mg": 6.2, "Ga": 21.9, "Al": 12.6}}, "ground_state": {"method": "r²SCAN", "program": "our DFT code", "energy_above_hull_meV_per_atom": 100, "magnetic_order": "none"}, "run_times": {"this_property": ["Our DFT code, r²SCAN single point with Bader charges (7 atoms, 720 k-points): 21 s on 4 vCPUs (Intel Xeon)."]}}